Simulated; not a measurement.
{"material": "amorphous BDyO₃ on GaN", "family": "amorphous insulators on GaN and silicon carbide", "design": {"channel": "GaN", "host": "Dy", "guest": "B", "share": 0.5, "nitrogen": 0}, "what": "one periodic stack of amorphous BDyO₃ and GaN(0001), with two interfaces", "formula": "Dy23Ga120B23H18N120O78", "method": "Quenched from the melt with the learned potential PET-MAD, and partly relaxed in r²SCAN (our DFT code) with the channel's inner planes held. The barriers use this stack's line-up, HSE06 edges for the channel, and dielectric-dependent PBE0 edges for the vibrating glass. The channel is two mirrored halves, whose backs are capped with hydrogen and face each other across a gap.", "check_against_measurements": {"summary": "Barriers for holes were compared with 18 photoemission values from three groups, mostly of simple oxides on GaN. A change of insulator within one group's values was 0.63 eV off, against 1.03 eV for predicting no change, but among the metal oxides alone it was hardly better than predicting no change. Barriers for electrons failed the same check (1.6 eV off, no better than no change), and oxynitrides, the interface's own dipole and the other properties are unchecked.", "properties": {"barrier for holes": {"bar": "missed, with an error in a change of 0.63 eV, where 0.5 was allowed and predicting no change gives 1.03", "least_change_taken_as_resolved": "0.65 eV"}}, "failed": {"barrier for electrons": "an error in a change of 1.63 eV, against a bar of 0.50 and 1.60 for predicting no change"}}, "known_limit": "Against 12 measured cases on GaN and SiC, ten of this method's conduction edges were within about 0.8 eV, as often high as low. MgO's was about 3 eV too low, and that of an oxide of Al and Ti 1.5 eV too high. So a change in the barrier for electrons between insulators was no better than predicting none. Where our DFT code holds a lanthanide's 4f shell in the core, it uses pslibrary's PAW files with an added f projector. That projector was set by agreement with VASP, so a repeat in VASP isn't wholly independent.", "caveats": ["The learned potential treated Dy as Y. DFT has Dy with its 4f shell in the core, so the edges leave out any 4f levels.", "By our own rule, a cell is partly crystallised if its cations' strongest Bragg peak is over half a perfect crystal's. Glassy ones have 0.15 to 0.4 of it, and some lie between.", "The hybrid's gaps of these glasses can miss those of real films by about 2 eV either way. Silica's is 9.9 eV against a measured 8.9 (Afanas'ev and Stesmans, 2000), and MgO's barriers on GaN are 2.3 eV for holes and 0.1 for electrons, against a measured 1.2 and 2.8 (Supardan and colleagues, 2019)."], "quench_ps": 13.8, "partly_crystallised": false, "strongest_bragg_peak_of_the_cations": 0.216, "barriers_ev": {"electrons": 2.064, "holes": 1.969}, "r2scan_gap_at_one_k_point_ev": 1.864, "largest_force_left_ev_angstrom": 0.112, "structure_from_learned_potential": {"lattice_angstrom": [[9.567, 5.524, 0.0], [-9.567, 5.524, 0.0], [0.0, 0.0, 47.054]], "sites_fractional": [["Ga", 0.9943, 0.4941, 0.5977], ["Ga", 0.1543, 0.8236, 0.5961], ["Ga", 0.0038, 0.0051, 0.5935], ["Ga", 0.1753, 0.338, 0.5964], ["Ga", 0.3269, 0.6712, 0.5967], ["Ga", 0.3398, 0.1601, 0.5999], ["Ga", 0.4972, 0.4882, 0.5929], ["Ga", 0.6629, 0.8301, 0.5945], ["Ga", 0.5041, 0.9959, 0.5958], ["Ga", 0.6723, 0.3329, 0.5959], ["Ga", 0.8346, 0.6696, 0.5951], ["Ga", 0.8369, 0.1612, 0.5961], ["N", 0.1544, 0.6589, 0.582], ["N", 0.3305, 0.9887, 0.584], ["N", 0.1794, 0.1722, 0.5831], ["N", 0.3371, 0.507, 0.5821], ["N", 0.4974, 0.8294, 0.5815], ["N", 0.5032, 0.3232, 0.5818], ["N", 0.6634, 0.6617, 0.583], ["N", 0.8313, 0.9949, 0.5813], ["N", 0.6708, 0.1644, 0.5833], ["N", 0.8339, 0.502, 0.5825], ["N", 0.9986, 0.8362, 0.5811], ["N", 0.0031, 0.3311, 0.5836], ["Ga", 0.1647, 0.6655, 0.5411], ["Ga", 0.3326, 0.9986, 0.542], ["Ga", 0.17, 0.1686, 0.5415], ["Ga", 0.3333, 0.5015, 0.541], ["Ga", 0.499, 0.8325, 0.5407], ["Ga", 0.5, 0.3305, 0.5408], ["Ga", 0.6665, 0.6662, 0.5409], ["Ga", 0.833, 0.9997, 0.5404], ["Ga", 0.6672, 0.1663, 0.5413], ["Ga", 0.834, 0.5003, 0.5412], ["Ga", 0.0004, 0.8338, 0.5403], ["Ga", 0.0009, 0.3336, 0.5417], ["N", 0.0, 0.5, 0.5275], ["N", 0.1667, 0.8333, 0.5275], ["N", 0.0, 0.0, 0.5275], ["N", 0.1667, 0.3333, 0.5275], ["N", 0.3333, 0.6667, 0.5275], ["N", 0.3333, 0.1667, 0.5275], ["N", 0.5, 0.5, 0.5275], ["N", 0.6667, 0.8333, 0.5275], ["N", 0.5, 0.0, 0.5275], ["N", 0.6667, 0.3333, 0.5275], ["N", 0.8333, 0.6667, 0.5275], ["N", 0.8333, 0.1667, 0.5275], ["Ga", 0.0, 0.5, 0.4859], ["Ga", 0.1667, 0.8333, 0.4859], ["Ga", 0.0, 0.0, 0.4859], ["Ga", 0.1667, 0.3333, 0.4859], ["Ga", 0.3333, 0.6667, 0.4859], ["Ga", 0.3333, 0.1667, 0.4859], ["Ga", 0.5, 0.5, 0.4859], ["Ga", 0.6667, 0.8333, 0.4859], ["Ga", 0.5, 0.0, 0.4859], ["Ga", 0.6667, 0.3333, 0.4859], ["Ga", 0.8333, 0.6667, 0.4859], ["Ga", 0.8333, 0.1667, 0.4859], ["N", 0.1667, 0.6667, 0.4723], ["N", 0.3333, 1.0, 0.4723], ["N", 0.1667, 0.1667, 0.4723], ["N", 0.3333, 0.5, 0.4723], ["N", 0.5, 0.8333, 0.4723], ["N", 0.5, 0.3333, 0.4723], ["N", 0.6667, 0.6667, 0.4723], ["N", 0.8333, 1.0, 0.4723], ["N", 0.6667, 0.1667, 0.4723], ["N", 0.8333, 0.5, 0.4723], ["N", 0.0, 0.8333, 0.4723], ["N", 1.0, 0.3333, 0.4723], ["Ga", 0.1667, 0.6667, 0.4307], ["Ga", 0.3333, 1.0, 0.4307], ["Ga", 0.1667, 0.1667, 0.4307], ["Ga", 0.3333, 0.5, 0.4307], ["Ga", 0.5, 0.8333, 0.4307], ["Ga", 0.5, 0.3333, 0.4307], ["Ga", 0.6667, 0.6667, 0.4307], ["Ga", 0.8333, 1.0, 0.4307], ["Ga", 0.6667, 0.1667, 0.4307], ["Ga", 0.8333, 0.5, 0.4307], ["Ga", 0.0, 0.8333, 0.4307], ["Ga", 1.0, 0.3333, 0.4307], ["N", 0.0, 0.5, 0.4171], ["N", 0.1667, 0.8333, 0.4171], ["N", 0.0, 0.0, 0.4171], ["N", 0.1667, 0.3333, 0.4171], ["N", 0.3333, 0.6667, 0.4171], ["N", 0.3333, 0.1667, 0.4171], ["N", 0.5, 0.5, 0.4171], ["N", 0.6667, 0.8333, 0.4171], ["N", 0.5, 0.0, 0.4171], ["N", 0.6667, 0.3333, 0.4171], ["N", 0.8333, 0.6667, 0.4171], ["N", 0.8333, 0.1667, 0.4171], ["Ga", 0.0, 0.5, 0.3755], ["Ga", 0.1667, 0.8333, 0.3755], ["Ga", 0.0, 0.0, 0.3755], ["Ga", 0.1667, 0.3333, 0.3755], ["Ga", 0.3333, 0.6667, 0.3755], ["Ga", 0.3333, 0.1667, 0.3755], ["Ga", 0.5, 0.5, 0.3755], ["Ga", 0.6667, 0.8333, 0.3755], ["Ga", 0.5, 0.0, 0.3755], ["Ga", 0.6667, 0.3333, 0.3755], ["Ga", 0.8333, 0.6667, 0.3755], ["Ga", 0.8333, 0.1667, 0.3755], ["N", 0.1667, 0.6667, 0.3619], ["N", 0.3333, 1.0, 0.3619], ["N", 0.1667, 0.1667, 0.3619], ["N", 0.3333, 0.5, 0.3619], ["N", 0.5, 0.8333, 0.3619], ["N", 0.5, 0.3333, 0.3619], ["N", 0.6667, 0.6667, 0.3619], ["N", 0.8333, 1.0, 0.3619], ["N", 0.6667, 0.1667, 0.3619], ["N", 0.8333, 0.5, 0.3619], ["N", 0.0, 0.8333, 0.3619], ["N", 1.0, 0.3333, 0.3619], ["H", 0.3333, 1.0, 0.3402], ["H", 0.1667, 0.1667, 0.3402], ["H", 0.3333, 0.5, 0.3402], ["H", 0.5, 0.8333, 0.3402], ["H", 0.6667, 0.6667, 0.3402], ["H", 0.6667, 0.1667, 0.3402], ["H", 0.8333, 0.5, 0.3402], ["H", 0.0, 0.8333, 0.3402], ["H", 1.0, 0.3333, 0.3402], ["Ga", 0.0034, 0.5026, 0.9974], ["Ga", 0.1671, 0.8344, 0.0011], ["Ga", 1.0, 0.9995, 0.0016], ["Ga", 0.1629, 0.3289, 0.0022], ["Ga", 0.3395, 0.6636, 0.9981], ["Ga", 0.3304, 0.1635, 0.9985], ["Ga", 0.4969, 0.4936, 0.9992], ["Ga", 0.6691, 0.8334, 0.0029], ["Ga", 0.5021, 0.9975, 0.9993], ["Ga", 0.6704, 0.333, 0.9964], ["Ga", 0.8342, 0.6687, 0.9982], ["Ga", 0.8412, 0.1666, 0.9989], ["N", 0.1708, 0.6666, 0.0126], ["N", 0.3368, 0.0013, 0.0132], ["N", 0.1686, 0.1644, 0.0148], ["N", 0.3324, 0.4955, 0.0136], ["N", 0.4996, 0.8317, 0.0141], ["N", 0.5017, 0.3289, 0.0121], ["N", 0.6645, 0.6609, 0.0134], ["N", 0.8358, 0.0017, 0.0151], ["N", 0.6721, 0.1673, 0.0118], ["N", 0.8345, 0.5006, 0.0117], ["N", 0.9983, 0.8319, 0.0139], ["N", 0.9991, 0.3362, 0.0135], ["Ga", 0.1673, 0.6659, 0.0543], ["Ga", 0.3342, 0.0008, 0.0548], ["Ga", 0.1676, 0.1663, 0.0556], ["Ga", 0.3338, 0.5001, 0.055], ["Ga", 0.4991, 0.833, 0.0551], ["Ga", 0.5006, 0.3325, 0.0541], ["Ga", 0.6666, 0.6651, 0.0549], ["Ga", 0.834, 0.001, 0.0558], ["Ga", 0.6679, 0.1674, 0.054], ["Ga", 0.8335, 0.4998, 0.0538], ["Ga", 0.9992, 0.8327, 0.0552], ["Ga", 0.9992, 0.3341, 0.0549], ["N", 0.0, 0.5, 0.0688], ["N", 0.1667, 0.8333, 0.0688], ["N", 0.0, 0.0, 0.0688], ["N", 0.1667, 0.3333, 0.0688], ["N", 0.3333, 0.6667, 0.0688], ["N", 0.3333, 0.1667, 0.0688], ["N", 0.5, 0.5, 0.0688], ["N", 0.6667, 0.8333, 0.0688], ["N", 0.5, 0.0, 0.0688], ["N", 0.6667, 0.3333, 0.0688], ["N", 0.8333, 0.6667, 0.0688], ["N", 0.8333, 0.1667, 0.0688], ["Ga", 0.0, 0.5, 0.1104], ["Ga", 0.1667, 0.8333, 0.1104], ["Ga", 0.0, 0.0, 0.1104], ["Ga", 0.1667, 0.3333, 0.1104], ["Ga", 0.3333, 0.6667, 0.1104], ["Ga", 0.3333, 0.1667, 0.1104], ["Ga", 0.5, 0.5, 0.1104], ["Ga", 0.6667, 0.8333, 0.1104], ["Ga", 0.5, 0.0, 0.1104], ["Ga", 0.6667, 0.3333, 0.1104], ["Ga", 0.8333, 0.6667, 0.1104], ["Ga", 0.8333, 0.1667, 0.1104], ["N", 0.1667, 0.6667, 0.124], ["N", 0.3333, 1.0, 0.124], ["N", 0.1667, 0.1667, 0.124], ["N", 0.3333, 0.5, 0.124], ["N", 0.5, 0.8333, 0.124], ["N", 0.5, 0.3333, 0.124], ["N", 0.6667, 0.6667, 0.124], ["N", 0.8333, 1.0, 0.124], ["N", 0.6667, 0.1667, 0.124], ["N", 0.8333, 0.5, 0.124], ["N", 0.0, 0.8333, 0.124], ["N", 1.0, 0.3333, 0.124], ["Ga", 0.1667, 0.6667, 0.1656], ["Ga", 0.3333, 1.0, 0.1656], ["Ga", 0.1667, 0.1667, 0.1656], ["Ga", 0.3333, 0.5, 0.1656], ["Ga", 0.5, 0.8333, 0.1656], ["Ga", 0.5, 0.3333, 0.1656], ["Ga", 0.6667, 0.6667, 0.1656], ["Ga", 0.8333, 1.0, 0.1656], ["Ga", 0.6667, 0.1667, 0.1656], ["Ga", 0.8333, 0.5, 0.1656], ["Ga", 0.0, 0.8333, 0.1656], ["Ga", 1.0, 0.3333, 0.1656], ["N", 0.0, 0.5, 0.1792], ["N", 0.1667, 0.8333, 0.1792], ["N", 0.0, 0.0, 0.1792], ["N", 0.1667, 0.3333, 0.1792], ["N", 0.3333, 0.6667, 0.1792], ["N", 0.3333, 0.1667, 0.1792], ["N", 0.5, 0.5, 0.1792], ["N", 0.6667, 0.8333, 0.1792], ["N", 0.5, 0.0, 0.1792], ["N", 0.6667, 0.3333, 0.1792], ["N", 0.8333, 0.6667, 0.1792], ["N", 0.8333, 0.1667, 0.1792], ["Ga", 0.0, 0.5, 0.2208], ["Ga", 0.1667, 0.8333, 0.2208], ["Ga", 0.0, 0.0, 0.2208], ["Ga", 0.1667, 0.3333, 0.2208], ["Ga", 0.3333, 0.6667, 0.2208], ["Ga", 0.3333, 0.1667, 0.2208], ["Ga", 0.5, 0.5, 0.2208], ["Ga", 0.6667, 0.8333, 0.2208], ["Ga", 0.5, 0.0, 0.2208], ["Ga", 0.6667, 0.3333, 0.2208], ["Ga", 0.8333, 0.6667, 0.2208], ["Ga", 0.8333, 0.1667, 0.2208], ["N", 0.1667, 0.6667, 0.2344], ["N", 0.3333, 1.0, 0.2344], ["N", 0.1667, 0.1667, 0.2344], ["N", 0.3333, 0.5, 0.2344], ["N", 0.5, 0.8333, 0.2344], ["N", 0.5, 0.3333, 0.2344], ["N", 0.6667, 0.6667, 0.2344], ["N", 0.8333, 1.0, 0.2344], ["N", 0.6667, 0.1667, 0.2344], ["N", 0.8333, 0.5, 0.2344], ["N", 0.0, 0.8333, 0.2344], ["N", 1.0, 0.3333, 0.2344], ["H", 0.3333, 1.0, 0.2561], ["H", 0.1667, 0.1667, 0.2561], ["H", 0.3333, 0.5, 0.2561], ["H", 0.5, 0.8333, 0.2561], ["H", 0.6667, 0.6667, 0.2561], ["H", 0.6667, 0.1667, 0.2561], ["H", 0.8333, 0.5, 0.2561], ["H", 0.0, 0.8333, 0.2561], ["H", 1.0, 0.3333, 0.2561], ["O", 0.4684, 0.3573, 0.8563], ["O", 0.5356, 0.9817, 0.6354], ["Dy", 0.4975, 0.7857, 0.872], ["O", 0.6826, 0.0784, 0.7294], ["O", 0.8469, 0.7146, 0.6334], ["Dy", 0.6758, 0.7023, 0.6701], ["B", 0.6345, 0.6676, 0.8235], ["O", 0.0116, 0.5243, 0.9581], ["O", 0.9422, 0.0605, 0.7226], ["O", 0.5681, 0.6465, 0.8494], ["Dy", 0.682, 0.993, 0.9378], ["O", 0.6376, 0.9461, 0.6768], ["O", 0.6165, 0.0948, 0.9011], ["O", 0.6479, 0.5575, 0.8131], ["Dy", 0.3175, 0.9046, 0.6565], ["Dy", 0.0453, 0.1954, 0.877], ["B", 0.6901, 0.1033, 0.8776], ["B", 0.5271, 0.6018, 0.7293], ["O", 0.3118, 0.7796, 0.8937], ["O", 0.3203, 0.7631, 0.6892], ["O", 0.0736, 0.8271, 0.7799], ["O", 0.6824, 0.842, 0.9646], ["O", 0.7043, 0.5747, 0.9051], ["O", 0.1156, 0.2865, 0.8335], ["O", 0.8616, 0.1453, 0.6349], ["O", 0.6236, 0.8174, 0.9078], ["B", 0.9657, 0.1203, 0.6448], ["O", 0.182, 0.7041, 0.8209], ["Dy", 0.4922, 0.159, 0.934], ["O", 0.8043, 0.0203, 0.7643], ["Dy", 0.5128, 0.3079, 0.6662], ["O", 0.507, 0.8021, 0.7678], ["Dy", 0.2207, 0.5613, 0.6687], ["O", 0.7278, 0.1674, 0.7776], ["B", 0.6089, 0.9246, 0.6482], ["O", 0.2876, 0.7134, 0.6319], ["Dy", 0.1094, 0.055, 0.694], ["O", 0.4788, 0.481, 0.9595], ["O", 0.2966, 0.0026, 0.6966], ["Dy", 0.8216, 0.1467, 0.691], ["O", 0.0399, 0.4217, 0.8802], ["B", 0.2101, 0.1744, 0.7873], ["O", 0.6747, 0.3335, 0.9564], ["Dy", 0.3407, 0.4437, 0.8342], ["B", 0.0876, 0.9328, 0.7611], ["B", 0.2846, 0.8882, 0.8922], ["O", 0.4251, 0.5785, 0.7933], ["O", 0.5109, 0.0753, 0.7976], ["O", 0.5547, 0.7, 0.7098], ["O", 0.9612, 0.8494, 0.6731], ["O", 0.3208, 0.2751, 0.6929], ["Dy", 0.0861, 0.9288, 0.9306], ["O", 0.4285, 0.8255, 0.8241], ["O", 0.9519, 0.9273, 0.7624], ["Dy", 0.482, 0.8588, 0.7215], ["Dy", 0.9379, 0.8508, 0.8134], ["O", 0.3469, 0.655, 0.9594], ["O", 0.7035, 0.3431, 0.6351], ["O", 0.0076, 0.1608, 0.672], ["O", 0.9611, 0.4637, 0.6371], ["B", 0.503, 0.6812, 0.7748], ["O", 0.1272, 0.9304, 0.7314], ["O", 0.2972, 0.6101, 0.8483], ["O", 0.4319, 0.2793, 0.9048], ["O", 0.1586, 0.9853, 0.8297], ["B", 0.9001, 0.3564, 0.8794], ["Dy", 0.5228, 0.4305, 0.7769], ["B", 0.9047, 0.0049, 0.749], ["Dy", 0.637, 0.668, 0.938], ["O", 0.8307, 0.43, 0.8793], ["O", 0.3209, 0.1642, 0.9583], ["O", 0.2376, 0.4355, 0.7028], ["O", 0.6432, 0.5102, 0.6782], ["O", 0.0434, 0.1558, 0.9219], ["O", 0.3362, 0.9201, 0.7424], ["Dy", 0.6487, 0.9666, 0.8092], ["B", 0.3962, 0.3234, 0.8812], ["O", 0.7038, 0.7967, 0.8112], ["O", 0.2988, 0.9723, 0.9138], ["O", 0.8327, 0.2095, 0.8756], ["O", 0.9091, 0.6894, 0.845], ["O", 0.8289, 0.6789, 0.9585], ["Dy", 0.2999, 0.3285, 0.9361], ["B", 0.6072, 0.1858, 0.7824], ["O", 0.9208, 0.0556, 0.8296], ["O", 0.0785, 0.1572, 0.7911], ["O", 0.1282, 0.2855, 0.9639], ["O", 0.4283, 0.5804, 0.657], ["B", 0.1629, 0.9747, 0.8587], ["O", 0.8768, 0.1514, 0.9591], ["Dy", 0.2834, 0.9145, 0.7979], ["O", 0.3726, 0.1248, 0.6366], ["B", 0.0102, 0.1544, 0.9524], ["O", 0.2296, 0.8966, 0.866], ["O", 0.4458, 0.4099, 0.6299], ["O", 0.0055, 0.0235, 0.9625], ["B", 0.0352, 0.1677, 0.8182], ["O", 0.1053, 0.019, 0.8784], ["O", 0.2835, 0.3491, 0.8832], ["B", 0.3663, 0.4626, 0.6416], ["Dy", 0.063, 0.6424, 0.8657], ["Dy", 0.8422, 0.5235, 0.9321], ["O", 0.4402, 0.458, 0.7272], ["O", 0.8169, 0.3275, 0.6761], ["B", 0.3255, 0.3877, 0.7066], ["O", 0.6519, 0.8429, 0.6339], ["O", 0.0362, 0.7058, 0.9092], ["O", 0.1011, 0.8245, 0.6358], ["O", 0.5876, 0.6424, 0.7563], ["B", 0.7398, 0.0937, 0.7554], ["B", 0.3009, 0.7079, 0.8298], ["B", 0.2596, 0.949, 0.7242], ["O", 0.0216, 0.0526, 0.631], ["B", 0.9721, 0.7981, 0.6477], ["O", 0.161, 0.8437, 0.9623], ["B", 0.8299, 0.3801, 0.6496], ["Dy", 0.2029, 0.6996, 0.9397], ["O", 0.6086, 0.2982, 0.7726], ["Dy", 0.7013, 0.5242, 0.8624], ["O", 0.2165, 0.0725, 0.7718], ["O", 0.5186, 0.0075, 0.9599], ["O", 0.3269, 0.2899, 0.797], ["O", 0.6437, 0.007, 0.8562], ["O", 0.2244, 0.4008, 0.6347]]}, "structure_after_r2scan": {"lattice_angstrom": [[9.567, 5.524, 0.0], [-9.567, 5.524, 0.0], [0.0, 0.0, 47.054]], "sites_fractional": [["Ga", 0.9944, 0.4961, 0.5981], ["Ga", 0.1537, 0.8251, 0.5964], ["Ga", 0.0038, 0.0075, 0.5938], ["Ga", 0.1763, 0.3412, 0.597], ["Ga", 0.3271, 0.6744, 0.597], ["Ga", 0.3381, 0.1612, 0.6002], ["Ga", 0.4975, 0.4906, 0.5933], ["Ga", 0.6632, 0.8329, 0.5949], ["Ga", 0.5044, 0.9984, 0.5958], ["Ga", 0.6724, 0.3357, 0.5964], ["Ga", 0.8347, 0.6721, 0.596], ["Ga", 0.8366, 0.1633, 0.5964], ["N", 0.1546, 0.661, 0.5822], ["N", 0.3305, 0.9907, 0.5844], ["N", 0.1789, 0.1747, 0.5834], ["N", 0.3377, 0.5093, 0.5825], ["N", 0.498, 0.832, 0.5816], ["N", 0.5024, 0.3253, 0.5824], ["N", 0.6639, 0.6643, 0.5835], ["N", 0.8312, 0.9972, 0.5815], ["N", 0.6712, 0.1675, 0.5835], ["N", 0.8342, 0.5046, 0.5829], ["N", 0.9984, 0.8381, 0.5815], ["N", 0.0035, 0.3332, 0.584], ["Ga", 0.1646, 0.6657, 0.5412], ["Ga", 0.3325, 0.9988, 0.542], ["Ga", 0.17, 0.169, 0.5416], ["Ga", 0.3334, 0.5019, 0.5411], ["Ga", 0.4991, 0.8327, 0.5407], ["Ga", 0.4999, 0.3307, 0.5411], ["Ga", 0.6667, 0.6667, 0.5411], ["Ga", 0.833, 0.9999, 0.5405], ["Ga", 0.6674, 0.1668, 0.5414], ["Ga", 0.8341, 0.5009, 0.5413], ["Ga", 0.0001, 0.8339, 0.5405], ["Ga", 0.001, 0.3339, 0.5418], ["N", 0.0, 0.5, 0.5275], ["N", 0.1667, 0.8333, 0.5275], ["N", 0.0, 0.0, 0.5275], ["N", 0.1667, 0.3333, 0.5275], ["N", 0.3333, 0.6667, 0.5275], ["N", 0.3333, 0.1667, 0.5275], ["N", 0.5, 0.5, 0.5275], ["N", 0.6667, 0.8333, 0.5275], ["N", 0.5, 0.0, 0.5275], ["N", 0.6667, 0.3333, 0.5275], ["N", 0.8333, 0.6667, 0.5275], ["N", 0.8333, 0.1667, 0.5275], ["Ga", 0.0, 0.5, 0.4859], ["Ga", 0.1667, 0.8333, 0.4859], ["Ga", 0.0, 0.0, 0.4859], ["Ga", 0.1667, 0.3333, 0.4859], ["Ga", 0.3333, 0.6667, 0.4859], ["Ga", 0.3333, 0.1667, 0.4859], ["Ga", 0.5, 0.5, 0.4859], ["Ga", 0.6667, 0.8333, 0.4859], ["Ga", 0.5, 0.0, 0.4859], ["Ga", 0.6667, 0.3333, 0.4859], ["Ga", 0.8333, 0.6667, 0.4859], ["Ga", 0.8333, 0.1667, 0.4859], ["N", 0.1667, 0.6667, 0.4723], ["N", 0.3333, 1.0, 0.4723], ["N", 0.1667, 0.1667, 0.4723], ["N", 0.3333, 0.5, 0.4723], ["N", 0.5, 0.8333, 0.4723], ["N", 0.5, 0.3333, 0.4723], ["N", 0.6667, 0.6667, 0.4723], ["N", 0.8333, 1.0, 0.4723], ["N", 0.6667, 0.1667, 0.4723], ["N", 0.8333, 0.5, 0.4723], ["N", 0.0, 0.8333, 0.4723], ["N", 1.0, 0.3333, 0.4723], ["Ga", 0.1667, 0.6667, 0.4307], ["Ga", 0.3333, 1.0, 0.4307], ["Ga", 0.1667, 0.1667, 0.4307], ["Ga", 0.3333, 0.5, 0.4307], ["Ga", 0.5, 0.8333, 0.4307], ["Ga", 0.5, 0.3333, 0.4307], ["Ga", 0.6667, 0.6667, 0.4307], ["Ga", 0.8333, 1.0, 0.4307], ["Ga", 0.6667, 0.1667, 0.4307], ["Ga", 0.8333, 0.5, 0.4307], ["Ga", 0.0, 0.8333, 0.4307], ["Ga", 1.0, 0.3333, 0.4307], ["N", 0.0, 0.5, 0.4171], ["N", 0.1667, 0.8333, 0.4171], ["N", 0.0, 0.0, 0.4171], ["N", 0.1667, 0.3333, 0.4171], ["N", 0.3333, 0.6667, 0.4171], ["N", 0.3333, 0.1667, 0.4171], ["N", 0.5, 0.5, 0.4171], ["N", 0.6667, 0.8333, 0.4171], ["N", 0.5, 0.0, 0.4171], ["N", 0.6667, 0.3333, 0.4171], ["N", 0.8333, 0.6667, 0.4171], ["N", 0.8333, 0.1667, 0.4171], ["Ga", 0.0, 0.5, 0.3755], ["Ga", 0.1667, 0.8333, 0.3755], ["Ga", 0.0, 0.0, 0.3755], ["Ga", 0.1667, 0.3333, 0.3755], ["Ga", 0.3333, 0.6667, 0.3755], ["Ga", 0.3333, 0.1667, 0.3755], ["Ga", 0.5, 0.5, 0.3755], ["Ga", 0.6667, 0.8333, 0.3755], ["Ga", 0.5, 0.0, 0.3755], ["Ga", 0.6667, 0.3333, 0.3755], ["Ga", 0.8333, 0.6667, 0.3755], ["Ga", 0.8333, 0.1667, 0.3755], ["N", 0.1667, 0.6667, 0.3619], ["N", 0.3333, 1.0, 0.3619], ["N", 0.1667, 0.1667, 0.3619], ["N", 0.3333, 0.5, 0.3619], ["N", 0.5, 0.8333, 0.3619], ["N", 0.5, 0.3333, 0.3619], ["N", 0.6667, 0.6667, 0.3619], ["N", 0.8333, 1.0, 0.3619], ["N", 0.6667, 0.1667, 0.3619], ["N", 0.8333, 0.5, 0.3619], ["N", 0.0, 0.8333, 0.3619], ["N", 1.0, 0.3333, 0.3619], ["H", 0.3333, 1.0, 0.3402], ["H", 0.1667, 0.1667, 0.3402], ["H", 0.3333, 0.5, 0.3402], ["H", 0.5, 0.8333, 0.3402], ["H", 0.6667, 0.6667, 0.3402], ["H", 0.6667, 0.1667, 0.3402], ["H", 0.8333, 0.5, 0.3402], ["H", 0.0, 0.8333, 0.3402], ["H", 1.0, 0.3333, 0.3402], ["Ga", 0.0021, 0.5049, 0.9977], ["Ga", 0.1651, 0.8361, 0.0013], ["Ga", 0.9986, 0.0003, 0.002], ["Ga", 0.1615, 0.3298, 0.0025], ["Ga", 0.3371, 0.6655, 0.9987], ["Ga", 0.3293, 0.1652, 0.9988], ["Ga", 0.495, 0.4954, 0.9997], ["Ga", 0.6678, 0.8352, 0.0031], ["Ga", 0.5011, 0.9995, 0.9997], ["Ga", 0.6693, 0.3347, 0.9969], ["Ga", 0.8313, 0.6688, 0.9988], ["Ga", 0.8396, 0.1678, 0.9995], ["N", 0.1691, 0.6688, 0.0129], ["N", 0.3355, 0.0028, 0.0132], ["N", 0.1676, 0.1655, 0.015], ["N", 0.3306, 0.4968, 0.0138], ["N", 0.4987, 0.8337, 0.0142], ["N", 0.5006, 0.3305, 0.0122], ["N", 0.6626, 0.6626, 0.0136], ["N", 0.8348, 0.0028, 0.0154], ["N", 0.6712, 0.1689, 0.012], ["N", 0.8332, 0.5017, 0.0121], ["N", 0.9962, 0.8326, 0.0141], ["N", 0.9981, 0.3379, 0.0136], ["Ga", 0.167, 0.6663, 0.0544], ["Ga", 0.3341, 0.001, 0.0548], ["Ga", 0.1676, 0.1664, 0.0557], ["Ga", 0.3334, 0.5002, 0.0551], ["Ga", 0.4989, 0.8333, 0.0552], ["Ga", 0.5004, 0.3327, 0.0542], ["Ga", 0.6663, 0.6654, 0.055], ["Ga", 0.8338, 0.001, 0.056], ["Ga", 0.6677, 0.1676, 0.0541], ["Ga", 0.8333, 0.5, 0.054], ["Ga", 0.9989, 0.8327, 0.0553], ["Ga", 0.9991, 0.3344, 0.055], ["N", 0.0, 0.5, 0.0688], ["N", 0.1667, 0.8333, 0.0688], ["N", 0.0, 0.0, 0.0688], ["N", 0.1667, 0.3333, 0.0688], ["N", 0.3333, 0.6667, 0.0688], ["N", 0.3333, 0.1667, 0.0688], ["N", 0.5, 0.5, 0.0688], ["N", 0.6667, 0.8333, 0.0688], ["N", 0.5, 0.0, 0.0688], ["N", 0.6667, 0.3333, 0.0688], ["N", 0.8333, 0.6667, 0.0688], ["N", 0.8333, 0.1667, 0.0688], ["Ga", 0.0, 0.5, 0.1104], ["Ga", 0.1667, 0.8333, 0.1104], ["Ga", 0.0, 0.0, 0.1104], ["Ga", 0.1667, 0.3333, 0.1104], ["Ga", 0.3333, 0.6667, 0.1104], ["Ga", 0.3333, 0.1667, 0.1104], ["Ga", 0.5, 0.5, 0.1104], ["Ga", 0.6667, 0.8333, 0.1104], ["Ga", 0.5, 0.0, 0.1104], ["Ga", 0.6667, 0.3333, 0.1104], ["Ga", 0.8333, 0.6667, 0.1104], ["Ga", 0.8333, 0.1667, 0.1104], ["N", 0.1667, 0.6667, 0.124], ["N", 0.3333, 1.0, 0.124], ["N", 0.1667, 0.1667, 0.124], ["N", 0.3333, 0.5, 0.124], ["N", 0.5, 0.8333, 0.124], ["N", 0.5, 0.3333, 0.124], ["N", 0.6667, 0.6667, 0.124], ["N", 0.8333, 1.0, 0.124], ["N", 0.6667, 0.1667, 0.124], ["N", 0.8333, 0.5, 0.124], ["N", 0.0, 0.8333, 0.124], ["N", 1.0, 0.3333, 0.124], ["Ga", 0.1667, 0.6667, 0.1656], ["Ga", 0.3333, 1.0, 0.1656], ["Ga", 0.1667, 0.1667, 0.1656], ["Ga", 0.3333, 0.5, 0.1656], ["Ga", 0.5, 0.8333, 0.1656], ["Ga", 0.5, 0.3333, 0.1656], ["Ga", 0.6667, 0.6667, 0.1656], ["Ga", 0.8333, 1.0, 0.1656], ["Ga", 0.6667, 0.1667, 0.1656], ["Ga", 0.8333, 0.5, 0.1656], ["Ga", 0.0, 0.8333, 0.1656], ["Ga", 1.0, 0.3333, 0.1656], ["N", 0.0, 0.5, 0.1792], ["N", 0.1667, 0.8333, 0.1792], ["N", 0.0, 0.0, 0.1792], ["N", 0.1667, 0.3333, 0.1792], ["N", 0.3333, 0.6667, 0.1792], ["N", 0.3333, 0.1667, 0.1792], ["N", 0.5, 0.5, 0.1792], ["N", 0.6667, 0.8333, 0.1792], ["N", 0.5, 0.0, 0.1792], ["N", 0.6667, 0.3333, 0.1792], ["N", 0.8333, 0.6667, 0.1792], ["N", 0.8333, 0.1667, 0.1792], ["Ga", 0.0, 0.5, 0.2208], ["Ga", 0.1667, 0.8333, 0.2208], ["Ga", 0.0, 0.0, 0.2208], ["Ga", 0.1667, 0.3333, 0.2208], ["Ga", 0.3333, 0.6667, 0.2208], ["Ga", 0.3333, 0.1667, 0.2208], ["Ga", 0.5, 0.5, 0.2208], ["Ga", 0.6667, 0.8333, 0.2208], ["Ga", 0.5, 0.0, 0.2208], ["Ga", 0.6667, 0.3333, 0.2208], ["Ga", 0.8333, 0.6667, 0.2208], ["Ga", 0.8333, 0.1667, 0.2208], ["N", 0.1667, 0.6667, 0.2344], ["N", 0.3333, 1.0, 0.2344], ["N", 0.1667, 0.1667, 0.2344], ["N", 0.3333, 0.5, 0.2344], ["N", 0.5, 0.8333, 0.2344], ["N", 0.5, 0.3333, 0.2344], ["N", 0.6667, 0.6667, 0.2344], ["N", 0.8333, 1.0, 0.2344], ["N", 0.6667, 0.1667, 0.2344], ["N", 0.8333, 0.5, 0.2344], ["N", 0.0, 0.8333, 0.2344], ["N", 1.0, 0.3333, 0.2344], ["H", 0.3333, 1.0, 0.2561], ["H", 0.1667, 0.1667, 0.2561], ["H", 0.3333, 0.5, 0.2561], ["H", 0.5, 0.8333, 0.2561], ["H", 0.6667, 0.6667, 0.2561], ["H", 0.6667, 0.1667, 0.2561], ["H", 0.8333, 0.5, 0.2561], ["H", 0.0, 0.8333, 0.2561], ["H", 1.0, 0.3333, 0.2561], ["O", 0.467, 0.3687, 0.857], ["O", 0.5331, 0.987, 0.6355], ["Dy", 0.4971, 0.7967, 0.8719], ["O", 0.6848, 0.0862, 0.7288], ["O", 0.8463, 0.7178, 0.6345], ["Dy", 0.6708, 0.7046, 0.6701], ["B", 0.6338, 0.6788, 0.8236], ["O", 0.0093, 0.5313, 0.9586], ["O", 0.9466, 0.0717, 0.7222], ["O", 0.5689, 0.6589, 0.8498], ["Dy", 0.6791, 0.9963, 0.938], ["O", 0.6333, 0.9526, 0.677], ["O", 0.6149, 0.1, 0.9009], ["O", 0.6384, 0.5634, 0.8133], ["Dy", 0.3163, 0.9098, 0.6564], ["Dy", 0.0462, 0.2047, 0.8776], ["B", 0.6897, 0.1117, 0.8773], ["B", 0.528, 0.612, 0.7296], ["O", 0.3088, 0.7822, 0.8941], ["O", 0.3163, 0.7685, 0.6897], ["O", 0.0744, 0.8396, 0.7804], ["O", 0.6787, 0.845, 0.9649], ["O", 0.7006, 0.5777, 0.9053], ["O", 0.1204, 0.3021, 0.8345], ["O", 0.8592, 0.1477, 0.6355], ["O", 0.6181, 0.8207, 0.9082], ["B", 0.9654, 0.1242, 0.6448], ["O", 0.1786, 0.7135, 0.8218], ["Dy", 0.4921, 0.1647, 0.934], ["O", 0.8119, 0.0372, 0.7643], ["Dy", 0.513, 0.3133, 0.6669], ["O", 0.5097, 0.8161, 0.7679], ["Dy", 0.2172, 0.5666, 0.669], ["O", 0.7176, 0.1686, 0.7773], ["B", 0.6061, 0.9296, 0.6483], ["O", 0.2893, 0.7177, 0.6324], ["Dy", 0.1133, 0.0639, 0.6935], ["O", 0.4731, 0.4842, 0.9601], ["O", 0.304, 0.0128, 0.697], ["Dy", 0.8221, 0.1518, 0.6902], ["O", 0.0382, 0.4327, 0.8823], ["B", 0.2103, 0.1839, 0.7879], ["O", 0.6731, 0.3376, 0.9569], ["Dy", 0.3454, 0.4565, 0.8342], ["B", 0.0896, 0.9446, 0.7611], ["B", 0.2845, 0.8924, 0.8927], ["O", 0.4252, 0.5929, 0.7935], ["O", 0.5076, 0.0879, 0.7991], ["O", 0.5566, 0.7105, 0.71], ["O", 0.9654, 0.8558, 0.6739], ["O", 0.3237, 0.2843, 0.6939], ["Dy", 0.0885, 0.9389, 0.9301], ["O", 0.4249, 0.8343, 0.8243], ["O", 0.9544, 0.9393, 0.7622], ["Dy", 0.4829, 0.8695, 0.7207], ["Dy", 0.9419, 0.8687, 0.8142], ["O", 0.3414, 0.6602, 0.9602], ["O", 0.7028, 0.3496, 0.6358], ["O", 0.0105, 0.1686, 0.6718], ["O", 0.9615, 0.4688, 0.6376], ["B", 0.503, 0.6932, 0.7746], ["O", 0.1323, 0.9426, 0.7315], ["O", 0.2964, 0.6189, 0.8485], ["O", 0.4298, 0.2831, 0.9051], ["O", 0.1651, 0.9975, 0.8304], ["B", 0.899, 0.3656, 0.8793], ["Dy", 0.5206, 0.4392, 0.7761], ["B", 0.9081, 0.0169, 0.7485], ["Dy", 0.6313, 0.6697, 0.9381], ["O", 0.829, 0.4387, 0.8776], ["O", 0.3195, 0.1675, 0.9585], ["O", 0.2372, 0.4433, 0.7032], ["O", 0.6381, 0.5145, 0.6812], ["O", 0.0364, 0.1547, 0.9223], ["O", 0.3401, 0.9316, 0.7431], ["Dy", 0.6386, 0.9719, 0.8084], ["B", 0.3948, 0.3318, 0.882], ["O", 0.7066, 0.8092, 0.8118], ["O", 0.2995, 0.9739, 0.9149], ["O", 0.8325, 0.2183, 0.8762], ["O", 0.9081, 0.7048, 0.8456], ["O", 0.8172, 0.6733, 0.9594], ["Dy", 0.2971, 0.3317, 0.9363], ["B", 0.5994, 0.191, 0.7818], ["O", 0.9333, 0.0679, 0.8344], ["O", 0.0765, 0.1567, 0.7939], ["O", 0.126, 0.2852, 0.9644], ["O", 0.4267, 0.5868, 0.6586], ["B", 0.1684, 0.9859, 0.8593], ["O", 0.8738, 0.1515, 0.96], ["Dy", 0.2818, 0.9232, 0.7986], ["O", 0.3656, 0.1309, 0.6377], ["B", 0.0066, 0.1541, 0.9528], ["O", 0.2301, 0.9035, 0.8667], ["O", 0.456, 0.4251, 0.6314], ["O", 0.0038, 0.0242, 0.9631], ["B", 0.0408, 0.1786, 0.8208], ["O", 0.1143, 0.0329, 0.8793], ["O", 0.2827, 0.3583, 0.8849], ["B", 0.3695, 0.4716, 0.6423], ["Dy", 0.0585, 0.6505, 0.8659], ["Dy", 0.8394, 0.5281, 0.9324], ["O", 0.4383, 0.4687, 0.7282], ["O", 0.8168, 0.3337, 0.6766], ["B", 0.3265, 0.3972, 0.707], ["O", 0.65, 0.8478, 0.6345], ["O", 0.0324, 0.7144, 0.9093], ["O", 0.1012, 0.8276, 0.6364], ["O", 0.5877, 0.6539, 0.7566], ["B", 0.7403, 0.1026, 0.7549], ["B", 0.2975, 0.7152, 0.83], ["B", 0.2646, 0.9604, 0.7246], ["O", 0.0189, 0.0533, 0.6314], ["B", 0.9727, 0.8029, 0.6484], ["O", 0.1556, 0.8471, 0.9626], ["B", 0.8298, 0.386, 0.65], ["Dy", 0.2, 0.7058, 0.9396], ["O", 0.6005, 0.3018, 0.771], ["Dy", 0.7004, 0.5349, 0.8623], ["O", 0.2179, 0.0844, 0.772], ["O", 0.5183, 0.0131, 0.9603], ["O", 0.3252, 0.3027, 0.7971], ["O", 0.643, 0.0163, 0.8556], ["O", 0.2281, 0.4061, 0.6353]]}, "definitions": "The barrier for holes is the channel's valence edge less the insulator's, and that for electrons is the insulator's conduction edge less the channel's. By our own rule, the glass's valence edge passes over one filled level for every 20 anions, which in oxides usually puts it 0.2 to 0.7 eV under the highest, and with nitrogen can put it further. Its conduction edge passes over up to as many empty levels that are spread over fewer than ten atoms.", "run_times": ["r²SCAN and HSE06 on the channel's crystal in our DFT code (4 atoms): 11 s on 16 vCPUs (Intel Xeon).", "melt, quench and vibrations of the glass with PET-MAD, 6 runs (110 atoms): 1,950 to 2,442 s each on 4 vCPUs (AMD EPYC).", "r²SCAN relaxation of the glass in our DFT code, 6 runs (110 atoms): 220 to 548 s each on 16 vCPUs (Intel Xeon).", "levels of the glass in our DFT code, once with HSE06 and twice with dielectric-dependent PBE0, 6 runs (110 atoms): 208 to 405 s each on 16 vCPUs (AMD EPYC, Intel Xeon).", "melt and quench of the insulator on the channel with PET-MAD, 10 runs (292 atoms): 852 to 3,991 s each on 16 vCPUs (AMD EPYC, Intel Xeon).", "r²SCAN relaxation of the stack in our DFT code, 10 runs (382 atoms): 375 to 1,907 s each on 16 vCPUs (AMD EPYC, Intel Xeon)."]}